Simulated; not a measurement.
{"formula": "KScCl4", "space_group": "Pbcn", "property": "refractive index and optical absorption", "method": {"name": "r²SCAN+rVV10 by independent particles, moved to HSE06's gap, without excitons, local fields, phonons or spin–orbit coupling", "program": "dft", "known_error": "In our tests on 54 crystals with direct gaps over 1.2 eV, it missed the refractive index measured below the gap by 3% on average, while Abbe numbers were about a quarter too high, and absorption near the edge was often only half the measured."}, "notes": ["The onsets rest on HSE06's gap, which is too narrow in such halides, and leave out excitons, which lower a real edge and so take back part of that error. In our tests on five, that gap lay from 1.5 eV under the measured edge of absorption to 0.3 above it.", "The remaining notes are on the crystal's structure and ground state.", "The gap of a halide in r²SCAN+rVV10 is typically 25 to 35% too narrow, by our tests."], "structure": {"cell": {"a": 6.777, "b": 16.416, "c": 6.412}, "sites": [["K", "4c", 0, 0.1748, 0.25], ["Sc", "4c", 0, 0.433, 0.25], ["Cl", "8d", 0.2037, 0.4538, 0.5737], ["Cl", "8d", 0.2278, 0.3317, 0.1285]], "relaxed_in": "r²SCAN+rVV10", "starting_structure": "a guess, made by putting other elements into another crystal's structure, and relaxing or resizing it with learned potentials"}, "values": {"refractive_index_at_long_wavelengths": 1.67, "electronic_permittivity": 2.78, "refractive_index_at_589_nm": 1.7, "refractive_index_at_589_nm_by_polarisation": {"along a": 1.7, "along b": 1.71, "along c": 1.68}, "birefringence_at_long_wavelengths": 0.019, "birefringence_at_589_nm": 0.022, "abbe_number": 34, "onset_of_direct_absorption_at_1_per_μm_eV": 5.64, "onset_above_band_gap_eV": 0.1, "onset_of_direct_absorption_at_10_per_μm_eV": 5.71, "direct_absorption_at_589_nm_per_μm": 0, "efficiency_of_an_ideal_solar_cell_0.5_μm_thick_by_direct_absorption_percent": 0.0}, "ground_state": {"method": "r²SCAN+rVV10", "program": "dft", "energy_above_hull_meV_per_atom": 15, "magnetic_order": "none"}, "notes_on_the_results": {"notes": ["Every transition is moved up by 1.15 eV, which makes the least direct gap 5.56 eV, as in HSE06. That is also its band gap, to within 0.02 eV.", "The transition across r²SCAN+rVV10's least direct gap, at Γ, is forbidden or nearly so: its Kane energy 2|p|²/m is under 0.01 eV. The first transition at that point whose mean Kane energy is 1 eV or more lies 0.36 eV higher.", "Some polarisation reaches 1 per μm at 5.63 eV, and at 5.71 eV all of them do, a spread of 0.08 eV. By axis, it is first reached at 5.63 eV along a, 5.64 eV along b and 5.71 eV along c.", "Up to 13 eV, the mean ε₂, smoothed by 0.1 eV, has 5 peaks, of which the lowest in energy and the most prominent are 3.2 at 6.4 eV, 2.6 at 7.7 eV, 2.7 at 8.4 eV and 2.2 at 9.2 eV."]}, "run_times": {"this_property": ["HSE06 single point with band energies (24 atoms, 8 k-points, bands at 4 k-points): 12 s on 32 vCPUs (AMD EPYC).", "r²SCAN+rVV10 single point with independent-particle optics (24 atoms, 24 k-points, 241 bands, k·p interpolation between the k-points): 3.3 min on 4 vCPUs (Intel Xeon).", "r²SCAN+rVV10 single point with independent-particle optics (24 atoms, 24 k-points, 1 k-point for the optics, 81 empty bands): 1.8 min on 4 vCPUs (Intel Xeon).", "Together these used 27 vCPU-minutes."]}}